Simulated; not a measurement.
{"material": "amorphous Si₈₂Al₁₈ oxynitride with 68% N", "family": "silicate glasses and oxynitrides", "design": {"base": "Si", "second": "Al", "second_percent": 18, "third": null, "third_percent": 0, "fourth": null, "fourth_percent": 0, "nitrogen": 68}, "nominal_atomic_percent": {"Al": 7.42, "N": 39.96, "O": 18.81, "Si": 33.81}, "method": "One cell of this glass, which learned potentials quenched from the melt and DFT then relaxed. One cell's values scatter about the glass's. Springs kept the hot anions from pairing. So fast a quench leaves more disorder than a real glass has, and the composition may really crystallise or unmix. VASP then calculated the cells in r²SCAN+rVV10 at one k-point, without spin. A cell counts as relaxed if no force is over 0.15 eV/Å. A learned potential proposes how the ions follow a strain or a field, and directions in which it slides are pinned. That can leave one cell's modulus a fifth too high. The moduli are Voigt's averages, an upper bound. Neighbours are counted within 1.32 times the cation's usual distance to its three nearest anions, and their means are over the cations. The mean bond length averages each kind of bond's median. The formation energy is from the elements' crystals and molecules, whose runs had their own cutoff and k-meshes, with no correction. The electrons' responses are plain r²SCAN's. The spectrum is of independent electrons on a finer mesh, with the empty bands raised by HSE06's shift. Tauc's line is fitted where α is 30,000 to 200,000 per cm, and no gap is given where it ends well below the cells' lowest transitions. The index is at 633 nm, from ε∞ in a finite field, with that spectrum's dispersion.", "check_against_measurements": {"summary": "Against measurements on dense films and bulk glasses of oxides and oxynitrides, this method's mean error, and its root-mean-square error in a change, were: density 1% low and 5% (45 cases); Young's modulus 18% low and 21% (29 cases); index 1% high and 3% (34 cases); dielectric constant κ 3% low and 37% (76 cases); Tauc gap 13% low and 23% (31 cases, and 1 with no value). Over amorphous materials of all sorts, they were 1% high and 2% for 50 bond lengths, and 1% high and 13% for 53 coordination numbers. No formation energy or thermal conductivity was compared.", "properties": {"density": {"bar": "met", "least_change_taken_as_resolved": "12%"}, "Young's modulus": {"bar": "missed, with an error in a change of 21% (23% among films), against a bar of 11% and 64% for predicting no change", "least_change_taken_as_resolved": "26%"}, "refractive index": {"bar": "missed, with an error in a change of 4.1% among films, against a bar of 3.5% and 19% for predicting no change", "least_change_taken_as_resolved": "7%"}, "dielectric constant κ": {"bar": "missed, with an error in a change of 37% (45% among films), against a bar of 15% and 90% for predicting no change", "least_change_taken_as_resolved": "57%"}, "Tauc gap": {"bar": "missed, with an error in a change of 23%, against a bar of 9% and 39% for predicting no change", "least_change_taken_as_resolved": "26%"}, "mean bond length": {"bar": "missed, with an error in a change of 2.7% among films, against a bar of 2% and 22% for predicting no change", "least_change_taken_as_resolved": "4%"}, "mean coordination number": {"bar": "missed, with an error in a change of 13% (15% among films), against a bar of 10% and 69% for predicting no change", "least_change_taken_as_resolved": "17%"}}}, "atoms_in_the_cell": {"Al": 7, "N": 39, "O": 18, "Si": 33}, "density_g_per_cm3": 2.938, "youngs_modulus_gpa": 209.597, "mean_coordination": 4.125, "mean_bond_length_angstrom": 1.742, "formation_energy_ev_per_atom": -1.632, "bulk_modulus_gpa": 147.413, "shear_modulus_gpa": 82.974, "failures": [], "structure_from_the_learned_potential": {"cubic_cell_side_angstrom": 10.335, "positions_angstrom": {"Al": [[1.847, 3.298, 6.638], [7.064, 3.799, 9.32], [10.092, 1.008, 5.618], [1.479, 5.356, 0.648], [0.1, 6.714, 2.773], [3.066, 5.419, 8.719], [5.156, 9.705, 8.823]], "N": [[7.297, 9.266, 4.795], [0.448, 3.689, 7.847], [1.805, 1.781, 9.742], [5.774, 4.844, 5.357], [3.36, 7.044, 7.877], [3.046, 2.031, 7.274], [0.279, 5.105, 4.038], [3.011, 8.15, 0.13], [0.252, 0.742, 1.341], [9.582, 7.418, 4.251], [8.17, 4.534, 0.14], [4.03, 7.654, 2.355], [9.396, 9.848, 8.892], [6.524, 9.565, 7.568], [2.3, 9.723, 2.721], [9.304, 3.205, 2.67], [9.216, 8.814, 6.631], [5.714, 8.806, 0.033], [3.304, 6.075, 4.855], [7.148, 3.779, 7.501], [9.924, 5.866, 1.191], [0.518, 3.578, 0.482], [3.253, 9.753, 8.018], [4.173, 1.676, 2.781], [0.967, 0.188, 6.79], [1.8, 2.899, 2.688], [4.47, 0.953, 9.522], [3.374, 0.365, 5.168], [3.148, 4.798, 0.118], [9.964, 10.192, 4.124], [5.278, 9.88, 3.231], [5.728, 1.475, 6.211], [3.564, 3.192, 4.964], [5.552, 3.587, 0.017], [1.891, 6.479, 2.25], [3.063, 4.712, 7.023], [0.76, 6.194, 6.541], [4.348, 4.759, 2.707], [8.204, 0.954, 6.63]], "O": [[8.174, 10.09, 0.71], [6.848, 1.89, 8.981], [8.058, 7.511, 10.263], [7.04, 4.565, 2.967], [0.567, 2.596, 5.15], [9.243, 6.022, 8.623], [8.474, 5.693, 5.975], [6.268, 1.238, 1.11], [8.052, 3.372, 5.076], [9.393, 1.924, 9.587], [5.368, 6.23, 0.534], [0.452, 8.453, 1.91], [2.272, 8.309, 5.813], [1.326, 5.793, 9.198], [6.024, 6.971, 3.866], [7.281, 8.337, 2.237], [1.064, 8.331, 8.559], [6.921, 1.873, 3.43]], "Si": [[7.817, 3.21, 3.49], [9.928, 6.079, 5.253], [2.481, 9.823, 6.357], [8.813, 6.112, 10.198], [5.77, 1.084, 2.615], [9.061, 8.871, 4.893], [0.158, 9.314, 7.683], [7.291, 8.719, 0.669], [0.542, 9.951, 2.668], [0.278, 5.435, 7.993], [3.442, 3.118, 3.246], [5.862, 5.378, 3.723], [1.296, 2.126, 1.118], [8.207, 9.752, 7.692], [3.032, 1.131, 8.706], [9.403, 4.175, 1.229], [2.665, 8.273, 8.792], [9.445, 0.444, 0.002], [0.414, 3.491, 3.706], [4.054, 4.73, 5.667], [6.705, 0.026, 5.993], [0.432, 2.777, 9.254], [6.999, 2.103, 7.291], [3.643, 0.1, 3.485], [6.356, 8.557, 3.533], [2.484, 6.719, 6.347], [4.621, 7.704, 0.737], [5.6, 1.927, 10.16], [4.033, 1.769, 5.932], [3.336, 6.293, 3.143], [7.357, 4.536, 6.028], [2.347, 8.192, 1.785], [4.644, 4.777, 0.787]]}}, "structure_relaxed_by_dft": {"cubic_cell_side_angstrom": 10.329, "positions_angstrom": {"Al": [[1.836, 3.291, 6.641], [7.054, 3.786, 9.317], [10.089, 1.0, 5.618], [1.47, 5.366, 0.646], [0.105, 6.712, 2.769], [3.058, 5.418, 8.725], [5.155, 9.698, 8.815]], "N": [[7.286, 9.255, 4.784], [0.432, 3.686, 7.839], [1.805, 1.786, 9.734], [5.769, 4.838, 5.352], [3.355, 7.042, 7.881], [3.052, 2.035, 7.269], [0.276, 5.1, 4.037], [3.012, 8.156, 0.132], [0.253, 0.74, 1.337], [9.589, 7.418, 4.245], [8.165, 4.532, 0.133], [4.027, 7.658, 2.358], [9.386, 9.846, 8.886], [6.513, 9.559, 7.558], [2.295, 9.72, 2.726], [9.307, 3.196, 2.671], [9.208, 8.813, 6.626], [5.712, 8.804, 0.032], [3.302, 6.065, 4.855], [7.146, 3.787, 7.497], [9.914, 5.871, 1.189], [0.519, 3.584, 0.486], [3.259, 9.754, 8.008], [4.178, 1.676, 2.77], [0.971, 0.178, 6.785], [1.804, 2.903, 2.683], [4.457, 0.944, 9.537], [3.386, 0.354, 5.166], [3.143, 4.802, 0.126], [9.949, 10.188, 4.124], [5.278, 9.874, 3.219], [5.728, 1.484, 6.197], [3.567, 3.186, 4.955], [5.551, 3.584, 0.037], [1.894, 6.471, 2.253], [3.045, 4.722, 7.017], [0.758, 6.196, 6.54], [4.352, 4.759, 2.713], [8.199, 0.954, 6.623]], "O": [[8.174, 10.079, 0.713], [6.83, 1.894, 8.969], [8.061, 7.518, 10.239], [7.042, 4.55, 2.969], [0.578, 2.589, 5.155], [9.229, 6.019, 8.614], [8.471, 5.703, 5.967], [6.283, 1.242, 1.109], [8.056, 3.373, 5.086], [9.377, 1.931, 9.589], [5.371, 6.231, 0.551], [0.46, 8.448, 1.907], [2.284, 8.292, 5.808], [1.316, 5.785, 9.193], [6.019, 6.954, 3.856], [7.273, 8.314, 2.229], [1.069, 8.336, 8.563], [6.93, 1.859, 3.438]], "Si": [[7.825, 3.198, 3.498], [9.928, 6.082, 5.248], [2.482, 9.811, 6.349], [8.802, 6.111, 10.192], [5.776, 1.082, 2.612], [9.047, 8.864, 4.886], [0.152, 9.303, 7.68], [7.287, 8.713, 0.665], [0.537, 9.951, 2.668], [0.267, 5.429, 7.983], [3.444, 3.117, 3.24], [5.856, 5.361, 3.715], [1.3, 2.127, 1.117], [8.197, 9.753, 7.687], [3.032, 1.134, 8.701], [9.393, 4.176, 1.231], [2.67, 8.278, 8.791], [9.441, 0.447, 0.004], [0.42, 3.486, 3.706], [4.049, 4.719, 5.664], [6.694, 0.027, 5.976], [0.424, 2.783, 9.252], [6.996, 2.112, 7.274], [3.644, 0.1, 3.478], [6.345, 8.543, 3.525], [2.487, 6.699, 6.354], [4.62, 7.709, 0.744], [5.59, 1.924, 10.161], [4.032, 1.768, 5.923], [3.338, 6.295, 3.148], [7.354, 4.546, 6.025], [2.334, 8.191, 1.786], [4.64, 4.777, 0.792]]}}, "run_times": ["melt and quench on the learned potential PET-MAD-S 1.6 (with VASP's single points, to correct its pressure), 5 runs (97 to 102 atoms): 6,349 to 9,918 s each on 4 vCPUs (AMD EPYC).", "r²SCAN+rVV10 relaxation in VASP, 6 runs (97 to 102 atoms): 204 to 315 s each on 16 vCPUs (AMD EPYC, Intel Xeon).", "r²SCAN response to a field in VASP, 4 runs (97 to 102 atoms): 411 to 818 s each on 16 vCPUs (AMD EPYC, Intel Xeon).", "r²SCAN+rVV10 force constants in VASP, 4 runs (97 to 102 atoms): 342 to 481 s each on 16 vCPUs (AMD EPYC, Intel Xeon).", "r²SCAN+rVV10 elastic constants in VASP, 6 runs (97 to 102 atoms): 526 to 938 s each on 16 vCPUs (AMD EPYC).", "HSE06 levels in VASP, 4 runs (97 to 102 atoms): 64 to 105 s each on 16 vCPUs (AMD EPYC, Intel Xeon).", "r²SCAN optical spectrum in VASP, 4 runs (97 to 102 atoms): 527 to 854 s each on 16 vCPUs (AMD EPYC).", "melt and quench on the learned potential PET-MAD-S 1.6 (97 atoms): 3,185 s on 4 vCPUs (Intel Xeon)."]}